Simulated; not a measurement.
{"formula": "Cs2PbHgO4", "space_group": "C2", "property": "electric field gradients and quadrupole couplings", "method": {"name": "r²SCAN", "program": "dft", "known_error": "These runs use's own PAW data, which differ from the ground state's."}, "notes": ["The gradients are for atoms at rest. Vzz is the tensor's principal value of largest size. A coupling is the size of eQVzz/h, for the isotope's tabulated quadrupole moment Q (Stone, IAEA, INDC(NDS)-0833, 2021). A site's number counts its element's sites in the structure's order.", "Spin–orbit coupling is left out, which can move the gradients at and beside Pb and Hg. In our tests it moved some heavy elements' by next to nothing, and Bi's in Bi₂Se₃ by over half.", "We haven't compared a gradient at Pb and Hg with measurement, so the known error doesn't cover it.", "The remaining notes are on the crystal's structure and ground state.", "The gap in r²SCAN is typically 20 to 30% too narrow, by our tests."], "caution": "Some of these results are doubtful; see the notes after them.", "values": {"sites": {"Cs1": {"Vzz_1e21_V_per_m2": -0.93, "asymmetry": 0.98, "isotope": "133Cs", "quadrupole_coupling_size_MHz": 0.077, "highest_NQR_line_MHz": 0.015}, "Cs2": {"Vzz_1e21_V_per_m2": -3.62, "asymmetry": 0.63, "isotope": "133Cs", "quadrupole_coupling_size_MHz": 0.301, "highest_NQR_line_MHz": 0.062}, "Pb": {"Vzz_1e21_V_per_m2": -41.4, "asymmetry": 0.25}, "Hg": {"Vzz_1e21_V_per_m2": -53.6, "asymmetry": 0.01, "Vzz_axis": "towards a neighbouring O", "isotope": "201Hg", "quadrupole_coupling_size_MHz": 502, "highest_NQR_line_MHz": 251}, "O1": {"Vzz_1e21_V_per_m2": 10.7, "asymmetry": 0.91, "isotope": "17O", "quadrupole_coupling_size_MHz": 6.65, "highest_NQR_line_MHz": 1.78}, "O2": {"Vzz_1e21_V_per_m2": 16.4, "asymmetry": 0.14, "isotope": "17O", "quadrupole_coupling_size_MHz": 10.1, "highest_NQR_line_MHz": 3.03}}}, "structure": {"cell": {"a": 8.8, "b": 8.244, "c": 6.408, "beta": 130.89}, "sites": [["Cs", "2a", 0, 0, 0], ["Cs", "2b", 0, 0.2362, 0.5], ["Pb", "2a", 0, 0.5169, 0], ["Hg", "2b", 0, 0.7108, 0.5], ["O", "4c", 0.1371, 0.6846, 0.9072], ["O", "4c", 0.2305, 0.4223, 0.375]], "relaxed_in": "r²SCAN", "starting_structure": "a calculated one from the Alexandria database"}, "ground_state": {"method": "r²SCAN", "program": "dft", "energy_above_hull_meV_per_atom": 36, "magnetic_order": "none"}, "notes_on_the_results": {"notes": ["Where the asymmetry is near 1, Vzz's sign and axis say little."]}, "run_times": {"this_property": ["r²SCAN single point with electric field gradients (8 atoms, 6×6×6 k-mesh): 44 s on 4 vCPUs (Intel Xeon)."]}}